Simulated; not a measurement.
{"formula": "Zn2Si2AsP3", "space_group": "C2", "property": "electronic permittivity and Born charges", "method": {"name": "HSE06 perturbation theory, with the ions held, on the structure from r²SCAN", "program": "dft", "known_error": "In our tests of HSE06 on 19 crystals without moments, the electronic permittivity was typically 2% from the measured one, and at worst 35% too low."}, "notes": ["The indices and the reflectance, at normal incidence, hold well below the gap and above the vibrations, and the polarisability is by Clausius and Mossotti's relation. A single permittivity is a mean over directions, and the single index and the reflectance follow from the mean electronic permittivity. The principal indices are listed lowest first, and the birefringence is their spread.", "Tensors have x along a and y in the plane of a and b, and a Born tensor is that of the atom at its site's listed position, with a row for each direction of the field. An element's sites are numbered in the structure's order.", "The structure's stability wasn't tested in HSE06.", "The remaining notes are on the crystal's structure and ground state.", "The gap in r²SCAN is typically 20 to 30% too narrow, by our tests."], "caution": "Some of these results are doubtful; see the notes after them.", "values": {"electronic_permittivity": 9.21, "refractive_index": 3.03, "principal_refractive_indices": [3.027, 3.029, 3.047], "birefringence": 0.019, "reflectance_below_the_gap": 0.254, "electronic_polarisability_Å3_per_formula_unit": 27.3, "electronic_permittivity_tensor": [[9.28, 0, 0.02], [0, 9.17, 0], [0.02, 0, 9.17]], "born_charges_e": [{"site": "Zn", "mean": 1.7, "tensor": [[1.57, -0.01, -0.13], [-0.06, 1.8, 0.05], [-0.12, -0.07, 1.73]]}, {"site": "Si", "mean": 2.07, "tensor": [[2.19, -0.06, 0.11], [0.04, 1.98, -0.18], [0.07, 0.08, 2.05]]}, {"site": "As", "mean": -1.62, "tensor": [[-1.63, 0, 0.11], [0, -1.58, 0], [-0.01, 0, -1.66]]}, {"site": "P1", "mean": -2.0, "tensor": [[-2.15, 0, 0], [0, -1.9, 0], [0.1, 0, -1.94]]}, {"site": "P2", "mean": -1.96, "tensor": [[-1.87, -0.04, -0.04], [-0.12, -2.04, -0.08], [0, -0.01, -1.97]]}]}, "structure": {"cell": {"a": 11.867, "b": 5.424, "c": 5.443, "beta": 116.99}, "sites": [["Zn", "4c", 0.1287, 0, 0.8704], ["Si", "4c", 0.1269, 0.5136, 0.3824], ["As", "2a", 0, 0.2698, 0], ["P", "2b", 0, 0.7427, 0.5], ["P", "4c", 0.2499, 0.7595, 0.268]], "relaxed_in": "r²SCAN", "starting_structure": "a calculated one from the Materials Project"}, "ground_state": {"method": "r²SCAN", "program": "dft", "energy_above_hull_meV_per_atom": 4, "magnetic_order": "none"}, "notes_on_the_results": {"notes": ["The field's k-mesh was a little too coarse. So HSE06's response is corrected by two thirds of the change that r²SCAN shows from that mesh to a converged one, since HSE06's electronic permittivity changed by about that share in our tests. Uncorrected, the mean electronic permittivity is 9.15.", "Where the gap without exact exchange is narrow or closed, as it is here, HSE06's electronic permittivity can be far off."]}, "run_times": {"this_property": ["HSE06 single point (8 atoms, 48 k-points): 31 s on 16 vCPUs (AMD EPYC).", "HSE06 DFPT permittivity and Born charges with their ground state (8 atoms, 48 k-points): 8.9 min on 16 vCPUs (Intel Xeon).", "HSE06 DFPT permittivity and Born charges with their ground state (8 atoms, 245 k-points): 31 min on 32 vCPUs (Intel Xeon).", "r²SCAN DFPT permittivity and Born charges with their ground state, 3 runs (8 atoms): from 22 s (48 k-points) to 3.3 min (128 k-points, 320-point k-mesh for the field's response in a reduced basis) on 16 vCPUs, summing to 4.6 min.", "Together these used 20 vCPU-hours."]}}